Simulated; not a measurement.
{"formula": "YIrO4", "space_group": "P2_1/c", "property": "Raman spectrum", "method": {"name": "harmonic modes at Γ, from force constants by displacements in r²SCAN", "program": "The DFT code, with our own scripts for the modes and their symmetries", "known_error": "In our tests on 11 magnets with a gap, ten of them with a U, half of 62 measured Raman lines were met within 1.2%, and nine in ten within 3.8%."}, "notes": ["Only a few kinds of bond are examined in naming a mode's motion, so it may also stretch others.", "Scattering by magnons is left out.", "Wavevectors q are in the reciprocal axes of the conventional cell.", "The values leave out spin–orbit coupling.", "The remaining notes are on the crystal's structure and ground state.", "The ground state's two gaps alone don't show whether spin–orbit coupling has inverted the bands.", "The magnetic orders were compared without spin–orbit coupling, which is strong on Ir, and can change which is lowest.", "r²SCAN can choose the wrong magnetic order, or give one to a crystal that really has none."], "caution": "Some of these results are doubtful; see the notes after them.", "values": {"lines_allowed_by_symmetry": 36, "strongest_line_cm-1": null, "strongest_line_percent_of_area": null, "strongest_line_efficiency_1e-9_per_cm_per_sr": null, "total_efficiency_1e-9_per_cm_per_sr": null, "lines": [{"frequency_cm-1": 74, "symmetry": "Bg", "kinetic_energy_and_motion": "Y 60%, Ir 25%"}, {"frequency_cm-1": 98, "symmetry": "Bg", "kinetic_energy_and_motion": "Ir 63%, O 23%"}, {"frequency_cm-1": 100, "symmetry": "Ag", "kinetic_energy_and_motion": "Ir 60%, Y 29%"}, {"frequency_cm-1": 123, "symmetry": "Ag", "kinetic_energy_and_motion": "Y 54%, O 30%, Ir 16%"}, {"frequency_cm-1": 129, "symmetry": "Ag", "kinetic_energy_and_motion": "Ir 67%, Y 18%, O 16%"}, {"frequency_cm-1": 145, "symmetry": "Bg", "kinetic_energy_and_motion": "Ir 47%, Y 31%, O 21%"}, {"frequency_cm-1": 151, "symmetry": "Ag", "kinetic_energy_and_motion": "Y 53%, Ir 38%"}, {"frequency_cm-1": 166, "symmetry": "Ag", "kinetic_energy_and_motion": "Y 47%, Ir 46%"}, {"frequency_cm-1": 179, "symmetry": "Ag", "kinetic_energy_and_motion": "Y 68%, Ir 22%"}, {"frequency_cm-1": 190, "symmetry": "Bg", "kinetic_energy_and_motion": "O 40%, Y 39%, Ir 21%"}, {"frequency_cm-1": 194, "symmetry": "Bg", "kinetic_energy_and_motion": "Y 53%, O 31%, Ir 16%"}, {"frequency_cm-1": 210, "symmetry": "Bg", "kinetic_energy_and_motion": "Ir 58%, Y 28%"}, {"frequency_cm-1": 256, "symmetry": "Ag", "kinetic_energy_and_motion": "O 79%"}, {"frequency_cm-1": 285, "symmetry": "Bg", "kinetic_energy_and_motion": "O 70%, Ir 17%"}, {"frequency_cm-1": 296, "symmetry": "Bg", "kinetic_energy_and_motion": "Y 48%, O 38%"}, {"frequency_cm-1": 306, "symmetry": "Ag", "kinetic_energy_and_motion": "O 89%"}, {"frequency_cm-1": 333, "symmetry": "Ag", "kinetic_energy_and_motion": "O 99%"}, {"frequency_cm-1": 346, "symmetry": "Bg", "kinetic_energy_and_motion": "O 96%"}, {"frequency_cm-1": 351, "symmetry": "Ag", "kinetic_energy_and_motion": "O 99%"}, {"frequency_cm-1": 359, "symmetry": "Bg", "kinetic_energy_and_motion": "O 87%"}, {"frequency_cm-1": 375, "symmetry": "Ag", "kinetic_energy_and_motion": "O 87%"}, {"frequency_cm-1": 397, "symmetry": "Ag", "kinetic_energy_and_motion": "O 90%"}, {"frequency_cm-1": 415, "symmetry": "Bg", "kinetic_energy_and_motion": "O 91%"}, {"frequency_cm-1": 425, "symmetry": "Bg", "kinetic_energy_and_motion": "O 97%"}, {"frequency_cm-1": 464, "symmetry": "Ag", "kinetic_energy_and_motion": "O 94%"}, {"frequency_cm-1": 485, "symmetry": "Ag", "kinetic_energy_and_motion": "O 96%"}, {"frequency_cm-1": 510, "symmetry": "Bg", "kinetic_energy_and_motion": "O 93%; stretches Ir–O"}, {"frequency_cm-1": 529, "symmetry": "Bg", "kinetic_energy_and_motion": "O 95%; stretches Ir–O"}, {"frequency_cm-1": 534, "symmetry": "Ag", "kinetic_energy_and_motion": "O 97%; stretches Ir–O"}, {"frequency_cm-1": 571, "symmetry": "Bg", "kinetic_energy_and_motion": "O 94%"}, {"frequency_cm-1": 622, "symmetry": "Ag", "kinetic_energy_and_motion": "O 97%; stretches Ir–O"}, {"frequency_cm-1": 625, "symmetry": "Bg", "kinetic_energy_and_motion": "O 99%; stretches Ir–O"}, {"frequency_cm-1": 648, "symmetry": "Ag", "kinetic_energy_and_motion": "O 96%; stretches Ir–O"}, {"frequency_cm-1": 654, "symmetry": "Bg", "kinetic_energy_and_motion": "O 96%; stretches Ir–O"}, {"frequency_cm-1": 713, "symmetry": "Bg", "kinetic_energy_and_motion": "O 100%; stretches Ir–O"}, {"frequency_cm-1": 720, "symmetry": "Ag", "kinetic_energy_and_motion": "O 96%; stretches Ir–O"}], "optical_modes_by_where_symmetry_allows_them": {"Raman": "18Ag + 18Bg", "infrared": "17Au + 16Bu"}}, "structure": {"cell": {"a": 7.524, "b": 5.334, "c": 7.335, "beta": 98.94}, "sites": [["Y", "4e", 0.1523, 0.2205, 0.392], ["Ir", "4e", 0.338, 0.7292, 0.1995], ["O", "4e", 0.1121, 0.5257, 0.1764], ["O", "4e", 0.1873, 0.0122, 0.1205], ["O", "4e", 0.3328, 0.6228, 0.9445], ["O", "4e", 0.4399, 0.0976, 0.8049]], "relaxed_in": "r²SCAN", "starting_structure": "a calculated one from the Alexandria database"}, "ground_state": {"method": "r²SCAN", "program": "dft", "energy_above_hull_meV_per_atom": 11, "magnetic_order": "antiferromagnetic"}, "notes_on_the_results": {"notes": ["The lines' areas aren't calculated. The DFT code gives a magnet's only in a GGA, and in PBEsol without a U this one has no gap, or almost none.", "Its harmonic spectrum, by frozen waves, has a mode of 19i cm⁻¹ at q = (1/2, 0, 0), so the crystal may distort at 0 K, and all of this is for the undistorted structure.", "The remaining notes are on the crystal's structure and ground state.", "Without a U, the gap in r²SCAN of a compound with moments on an open d shell can be several times too narrow.", "By the formula's charges, its Ir has four 5d electrons, and in an octahedron spin–orbit coupling usually leaves such an ion with no moment (J = 0). So the real crystal may well have no moments on Ir, and no order of them. In our tests K₂OsBr₆ and Ba₂YIrO₆ kept their moments even with the coupling, though both are really non-magnetic (Warzanowski et al., doi:10.1103/PhysRevB.108.125120, 2023; and Hammerath et al., arXiv:1707.06027, 2017)."]}, "run_times": {"this_property": ["r²SCAN finite-difference Γ-point phonons with their ground state (24 atoms, 128 k-points, spin-polarised): 59 min on 16 vCPUs (Intel Xeon).", "PBEsol single point (24 atoms, 32 k-points, spin-polarised): 30 s on 4 vCPUs (Intel Xeon).", "Together these used 16 vCPU-hours."]}}